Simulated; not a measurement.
{"property": "capture of carriers at a defect's level", "host": "4H-SiC", "formula": "SiC", "space_group": "P6_3mc", "defect": "Si on a site of C next to an interstitial N", "symbol": "Si_C–N_i", "level": "(+1/0)", "lies_on": "the quasi-cubic site of C", "method": "Every value is calculated by DFT, and not measured, in our plane-wave PAW DFT code. Each is under its method's name: the screened hybrid HSE06; DD-r²SCAN, which is r²SCAN with a share of 1/ε∞ = 0.151 of unscreened exact exchange; the middle-range hybrid HISS; or plain r²SCAN, whose gap is too narrow. The cell has 160 sites, on r²SCAN's lattice, with a shifted 2×2×2 k-mesh and smooth cutoffs centred on 480 eV (HSE06 and HISS) and 510 eV (DD-r²SCAN and r²SCAN). Each charge's start came from a search of many sites, shapes and spins in r²SCAN and HSE06, on an earlier build, or from further HSE06 relaxations that bettered it. HSE06 relaxed those starts. To find two states that a downhill path joins, one charge's structure is then given the other charge and relaxed. Each method relaxed both states at those spins, and followed each along the line through the minima, with closed shells kept unpolarised. Lower electronic states were searched for at both minima's structures, and not at the other points. The points take a looser SCF tolerance than the default, which moved a test's energy by under 0.2 meV. Where the carrier leaves its orbital on the defect, the difference of the two curves is extended as a straight line. Levels have Kumagai and Oba's correction (Phys. Rev. B 89, 195205), and count from that method's own band edges. The ions beyond the cell are added, as a second vibration that a point charge displaces, to the relaxation energies, Huang–Rhys factors, light, barriers and cross-sections. Cross-sections follow Alkauskas, Yan and Van de Walle (Phys. Rev. B 90, 075202), on each method's anharmonic curves. All take HSE06's electron–phonon coupling with the bands within 26 meV of the edge, uncorrected for the cell's charge, and a point charge's Sommerfeld factor at HSE06's harmonic mean mass. That analysis is by our own code. There is no spin–orbit coupling, dispersion term, vibrational entropy or narrowing of the gap by vibrations.", "lab_check": {"result": "This kind missed most of the marks that were set before it was compared with measurements. Only its levels passed. The figures are HSE06's, mostly for Si, Ge and GaN, and no gate oxide or silicon nitride was checked.", "levels": "Passed in HSE06 and DD-r²SCAN, and missed in the other two. 55 of 57 were found, and missed by 0.13 eV on average (10% of the gap), and by up to 0.67. DD-r²SCAN's missed by 0.13, HISS's by 0.18 and r²SCAN's by 0.28. Differences within a host missed by 0.14 eV, which is 90% of their mean size, though those over 0.2 eV had the right sign in 93% of pairs. The only three in oxides (Ga₂O₃ and ZnO) were all about 0.4 eV too shallow (34 to 71% of their depth). HSE06's gaps of GaN and AlN are 8% too narrow, and the other hybrids' 5 to 16% too wide. Oxides' gaps may be further off.", "relaxation_energies": "Missed. 20 were too large by 0.17 eV on average (53% of the measured mean), as an offset and not a factor, and the other hybrids' were larger still. In GaN about 0.07 eV of that comes from how the measured ones are defined. Changes within a host were good to 28%, and those over 0.1 eV had the right sign in 96% of pairs. Ten phonon energies were 37% too low, largely as they leave out the ions beyond the cell.", "light": "Missed. All 16 energies were too low, by 0.45 eV on average (17%; DD-r²SCAN's missed by 12% and HISS's by 11%) and by up to 1.3 in ZnO, though changes over 0.2 eV within a host all had the right sign. Ten widths in GaN were within 11% on average, but their order was unreliable.", "cross_sections": "Missed badly. 30 of 44 got a value. The 16 that release under three times their relaxation energy were off by a median factor of 10, and by up to 10⁵. The other 14 were off by a median factor of about 6,000, and by up to 10¹⁰ or more, nearly all too low, as were all 7 at attractive centres.", "barriers": "Missed. The cross-sections' own had a value for only 11, which missed by 0.02 eV on average, or as much as their size. Of the 16 classical barriers on the curves, 8 were under 0.1 eV, and the rest were 0.12 to 2.3 eV. So a high barrier or a small cross-section here doesn't show that the real capture is slow."}, "known_error": "A random sample, of 69 levels of 25 defects, was repeated in HSE06 in a cell about twice as large, at one k-point. In gaps over 2 eV the levels moved by 0.3% of the gap on average, the relaxation energies by 1.5% of their mean and the barriers by 5% of theirs. In narrower gaps those were 1.3%, 7% and 27%, the last mostly in a few cases. Cross-sections typically moved under twofold, but at worst by over 10⁵ (in Ge). By the later, fuller set of those repeats, about one in nine distances between the minima, and one in seven Huang–Rhys factors, moved by 10% or more. Searching 26 crossings in all coordinates changed their barriers by about 20% of their mean, and lowered 5 by over 0.1 eV. In a small cell, VASP's HSE06 repeated 172 sums of the two relaxation energies to 0.3% of their mean in the wider gaps, and to 0.5% in the narrower. In one more it ended in another electronic state, and was 55% higher. A barrier that rests on an extended curve is rough. Searching 61 defects again, with three times the random moves, found a lower state at 7 of their 183 stable charges (4%).", "definitions": "Q is the mass-weighted distance along the straight line from the higher charge's minimum (x = 0) to the lower's (x = 1). A charge's relaxation energy is its energy at the other's structure above its own minimum. Its phonon energy is from the cell's curvature along Q about that minimum, and its Huang–Rhys factor counts the phonons in its relaxation. A barrier on the curves is the least classical energy at which the two states meet, with the carrier at its band's edge. Tunnelling or a crossing off the line can make a real activation energy far lower, and a repulsive centre's field adds to it. Marcus's is (released − λ)²/4λ, for the mean relaxation energy λ, where the two are within twofold. A capture is inverted if it releases more than the final charge's relaxation energy. Light's energies are vertical ones, between the level and that band's edge. They're given where they lie in the gap and both charges keep the carrier on the defect, and don't show that it glows. A width is at half height, for a Gaussian. It takes one vibration along the line for all those in the cell, and so is narrower than they would give wherever soft and stiff ones both take part. A cross-section is for direct capture by many phonons alone, into one final structure, and is the coefficient over √(3kT/m), with the density-of-states mass. It leaves out capture through excited or hydrogen-like states, other vibrations, Auger capture and light, so a real one can be far larger. The carrier is taken to be in its band, though many oxides trap holes by themselves. A host's atom between the sites, with an empty site beside it, has sometimes just swung aside by about 1 Å, with its bonds whole. A small v is a vacancy.", "notes_with_values_in_HSE06_unless_they_name_another_method": ["Some of these results are doubtful; see the notes after them."], "band_gap_eV": {"HSE06": 3.14, "DD-r²SCAN": 3.5, "HISS": 3.68, "r²SCAN": 2.61}, "level_above_valence_band_eV": {"HSE06": 1.46, "DD-r²SCAN": 1.46, "HISS": 1.54, "r²SCAN": 1.06}, "distance_between_the_minima_u½Å": {"HSE06": 2.59, "DD-r²SCAN": 2.58, "HISS": 2.71, "r²SCAN": 2.46}, "longest_move_of_an_atom_Å": {"HSE06": 0.44, "DD-r²SCAN": 0.45, "HISS": 0.47, "r²SCAN": 0.42}, "part_of_each_relaxation_energy_from_ions_beyond_the_cell_eV": 0.09, "states": [{"charge": 1, "net_spin_μB": 0, "structure_in_HSE06": "One Si lies 0.42 Å from a 4-fold site of C, with 1 C at 2.17 Å and 4 Si at 2.18 to 2.37 Å. One N lies 0.80 Å from a 4-fold site of C, with 1 C at 1.40 Å and 2 Si at 1.66 to 1.67 Å. Those two atoms are 2.99 Å apart. Of the host's other atoms, these have drawn apart: Si–C from 1.90 to 2.86 Å.", "relaxation_energy_eV": {"HSE06": 0.69, "DD-r²SCAN": 0.68, "HISS": 0.73, "r²SCAN": 0.61}, "phonon_energy_meV": {"HSE06": 40, "DD-r²SCAN": 39, "HISS": 40, "r²SCAN": 37}, "Huang_Rhys_factor": {"HSE06": 16.0, "DD-r²SCAN": 16.0, "HISS": 17.0, "r²SCAN": 15.0}}, {"charge": 0, "net_spin_μB": 1, "structure_in_HSE06": "One Si lies on a 4-fold site of C, with 4 Si at 2.16 to 2.21 Å. One N lies 0.80 Å from a 4-fold site of C, with 1 C at 1.38 Å and 2 Si at 1.66 to 1.68 Å. Those two atoms are 3.16 Å apart. Of the host's other atoms, these have drawn apart: Si–C from 1.90 to 2.65 Å.", "relaxation_energy_eV": {"HSE06": 0.72, "DD-r²SCAN": 0.78, "HISS": 0.92, "r²SCAN": 0.67}, "phonon_energy_meV": {"HSE06": 33, "DD-r²SCAN": 35, "HISS": 37, "r²SCAN": 33}, "Huang_Rhys_factor": {"HSE06": 20.0, "DD-r²SCAN": 21.0, "HISS": 23.0, "r²SCAN": 18.0}}], "electron_capture": {"reaction": "Si_C–N_i(+1) + e⁻ → Si_C–N_i(0)", "centre": "attractive", "energy_released_eV": {"HSE06": 1.68, "DD-r²SCAN": 2.04, "HISS": 2.14, "r²SCAN": 1.55}, "Marcus's_barrier_eV": {"HSE06": 0.33, "DD-r²SCAN": 0.58, "HISS": 0.52, "r²SCAN": 0.33}, "emitted_light_eV": {"HSE06": 0.95, "DD-r²SCAN": 1.26, "HISS": 1.22, "r²SCAN": 0.88}, "its_width_at_0_K_eV": {"HSE06": 0.36, "DD-r²SCAN": 0.38, "HISS": 0.4, "r²SCAN": 0.36}, "absorbed_light_that_frees_the_carrier_eV": {"HSE06": 2.37, "DD-r²SCAN": 2.72, "HISS": 2.87, "r²SCAN": 2.16}, "doubts_on_the_cross_section": "With the coupling at Si_C–N_i(+1) instead, HSE06 gives 1.8e-19 cm². An attractive centre often captures much faster through its hydrogen-like states.", "direct_multiphonon_cross_section_at_300_K_cm²": {"HSE06": 7.2e-18, "DD-r²SCAN": 4.7e-20, "HISS": 2.1e-19, "r²SCAN": 2e-17}, "its_range_among_the_hybrids_in_decades": 2.2, "in_HSE06": {"coupling_eV_per_u½Å": 0.038, "coupling_taken_at": "Si_C–N_i(0)", "Sommerfeld_factor_at_300_K": 9.5, "coefficient_at_300_K_cm³_per_s": 1.4e-10, "cross_section_cm²": {"150 K": 7.6e-18, "450 K": 1e-17}, "its_activation_energy_near_300_K_eV": 0.01}}, "hole_capture": {"reaction": "Si_C–N_i(0) + h⁺ → Si_C–N_i(+1)", "centre": "neutral", "energy_released_eV": {"HSE06": 1.46, "DD-r²SCAN": 1.46, "HISS": 1.54, "r²SCAN": 1.06}, "Marcus's_barrier_eV": {"HSE06": 0.2, "DD-r²SCAN": 0.18, "HISS": 0.16, "r²SCAN": 0.07}, "emitted_light_eV": {"HSE06": 0.77, "DD-r²SCAN": 0.78, "HISS": 0.81, "r²SCAN": 0.45}, "its_width_at_0_K_eV": {"HSE06": 0.33, "DD-r²SCAN": 0.33, "HISS": 0.33, "r²SCAN": 0.33}, "absorbed_light_that_frees_the_carrier_eV": {"HSE06": 2.19, "DD-r²SCAN": 2.25, "HISS": 2.47, "r²SCAN": 1.72}, "doubts_on_the_cross_section": "With the coupling at Si_C–N_i(0) instead, HSE06 gives 8.2e-20 cm².", "direct_multiphonon_cross_section_at_300_K_cm²": {"HSE06": 1.5e-18, "DD-r²SCAN": 1.3e-18, "HISS": 7.8e-19, "r²SCAN": 1.6e-16}, "its_range_among_the_hybrids_in_decades": 0.3, "in_HSE06": {"coupling_eV_per_u½Å": 0.012, "coupling_taken_at": "Si_C–N_i(+1)", "Sommerfeld_factor_at_300_K": 1.0, "coefficient_at_300_K_cm³_per_s": 1.4e-11, "cross_section_cm²": {"150 K": 1.2e-18, "450 K": 2.4e-18}, "its_activation_energy_near_300_K_eV": 0.02}}, "agreement_between_methods": {"the_level_lies": {"in the gap's lower half": "HSE06, DD-r²SCAN, HISS and r²SCAN"}, "the_lower_barrier_on_the_curves_is": {"the hole's": "HSE06, DD-r²SCAN, HISS and r²SCAN"}, "the_electron's_capture_is": {"inverted": "HSE06, DD-r²SCAN, HISS and r²SCAN"}, "the_hole's_capture_is": {"inverted": "HSE06, DD-r²SCAN, HISS and r²SCAN"}, "range_of_λ_among_the_hybrids_as_percent_of_its_mean": 16}, "atoms_in_HSE06": {"orbital_that_takes_the_carrier": "By Löwdin's projections at x = 0.5 and one k-point, which can make like atoms differ, it has 43% on C1 (mostly p), 11% on Si6 (mostly p), 7% on Si1 (mostly p) and 6% on Si3 (mostly p), and 4% on the half of the atoms that is furthest from the defect.", "bonds_and_near_distances_that_change_most_Å_from_+1_to_0": ["Si1–C1 2.171 → 2.842", "Si3–C1 2.190 → 2.426", "Si6–Si1 2.367 → 2.206", "Si3–Si1 2.254 → 2.173", "Si8–C1 1.872 → 1.798", "Si7–C1 1.869 → 1.797"], "columns": "atom | place at x = 0, in Å from the defect's middle | move to x = 1, in Å | moments at x = 0 and 1, in μB", "nearest_atoms": ["Si1 | -0.39 0.22 1.43 | -0.19 0.11 0.11 | 0.00 0.04", "N1 | 0.39 -0.22 -1.43 | 0.00 0.00 0.01 | 0.00 0.08", "C1 | 0.90 -0.52 -0.16 | 0.31 -0.17 -0.26 | 0.00 0.47", "Si2 | 0.79 -0.46 -3.02 | -0.03 0.01 0.00 | 0.00 0.02", "Si3 | -0.93 0.53 -0.74 | 0.04 -0.03 0.14 | 0.00 0.05", "Si4 | -0.67 -1.69 2.43 | 0.00 0.04 -0.03 | 0.00 0.00", "Si5 | 1.13 1.42 2.43 | -0.03 -0.02 -0.04 | 0.00 0.01", "Si6 | -2.31 1.32 2.26 | -0.05 0.03 0.09 | 0.00 0.03", "Si7 | 0.86 -2.38 -0.01 | 0.06 -0.05 -0.05 | 0.00 0.05", "Si8 | 2.50 0.44 -0.01 | 0.08 -0.03 -0.05 | 0.00 0.05"]}, "curves_in_HSE06": {"columns": "x | Q in u½Å | the cell's energy in eV above its own minimum, of Si_C–N_i(+1) | of Si_C–N_i(0). Brackets mark a point that the curve leaves out, as one charge's electrons are changing their state there or before it, and a dash one that wasn't obtained.", "points": ["-0.91 | -2.35 | 2.686 | (4.213)", "-0.74 | -1.92 | 1.470 | 2.914", "-0.55 | -1.41 | 0.640 | 1.918", "-0.40 | -1.03 | 0.289 | 1.409", "0.00 | 0.00 | 0.000 | 0.635", "0.25 | 0.65 | 0.062 | 0.369", "0.50 | 1.29 | 0.202 | 0.180", "0.75 | 1.94 | 0.383 | 0.051", "1.00 | 2.59 | 0.603 | 0.000", "1.43 | 3.70 | 1.155 | 0.191", "1.74 | 4.51 | 1.820 | 0.626", "2.08 | 5.38 | (2.862) | 1.418", "2.42 | 6.27 | (4.304) | 2.611"]}, "host_crystal": {"primitive_cell_Å": ["3.0779 0.0000 0.0000", "-1.5390 2.6655 0.0000", "0.0000 0.0000 10.0772"], "supercell_matrix": [[0, 4, 0], [2, -1, -1], [-5, -2, 0]], "nearest_image_Å": 12.3, "means_over_directions_in_r²SCAN": {"optical_permittivity": 6.64, "static_permittivity": 10.0, "mean_longitudinal_optical_phonon_meV": 121}, "masses_of_one_band_and_valley_in_HSE06": {"electron": {"density_of_states": 0.35, "harmonic_mean": 0.34}, "hole": {"density_of_states": 1.6, "harmonic_mean": 0.68}}}, "notes_on_the_results": {"notes_with_values_in_HSE06_unless_they_name_another_method": ["This Si_C–N_i(+1) lies 0.15 eV above the lowest that was found at that charge, which lies on the hexagonal site of C. The level between the two charges' lowest states, which needs a change of site, is at 1.61 eV from the valence band's edge."]}, "run_times": ["HSE06 relaxation and search for lower electronic states in our DFT code, 4 runs (161 atoms): 26 to 35 s each on one H100.", "HSE06 in our DFT code: both charges' relaxations, the points of both curves, and the searches for lower electronic states (161 atoms): 197 s on one H100.", "HSE06 relaxation of the perfect supercell, and band edges in the primitive cell, in our DFT code (160 atoms): 14 s on one H200.", "HSE06 electron–phonon couplings with the band edges in our DFT code (161 atoms): 155 s on one H100.", "DD-r²SCAN in our DFT code: both charges' relaxations, the points of both curves, and the searches for lower electronic states (161 atoms): 256 s on one H100.", "DD-r²SCAN relaxation of the perfect supercell, and band edges in the primitive cell, in our DFT code (160 atoms): 15 s on one H200.", "HISS in our DFT code: both charges' relaxations, the points of both curves, and the searches for lower electronic states (161 atoms): 303 s on one H100.", "HISS relaxation of the perfect supercell, and band edges in the primitive cell, in our DFT code (160 atoms): 38 s on one H200.", "r²SCAN in our DFT code: both charges' relaxations, the points of both curves, and the searches for lower electronic states (161 atoms): 1,720 s on 32 vCPUs (AMD EPYC 9755).", "r²SCAN relaxation of the perfect supercell, and band edges in the primitive cell, in our DFT code (160 atoms): 17 s on 32 vCPUs (AMD EPYC)."]}